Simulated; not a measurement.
{"formula": "Y5Rh4Ga", "space_group": "P4/mmm", "property": "relaxed structure and formation energy", "method": {"name": "r²SCAN", "program": "dft", "known_error": "On alloys and other crystals with few anions or none in our tests, it missed measured formation enthalpies by 0.05 eV per atom and volumes by 1.5% on average. Its competing phases and elements may have used any of our builds. Put on one zero, their energies agreed within 0.13 meV per atom in nine of ten, but about one magnetic run in fifty ended in another state."}, "notes": ["A learned potential took the relaxation's first steps, and DFT finished it. No distortion of lower symmetry was looked for, except any that an order of spins or orbitals brings, so the crystal may be unstable against one.", "The hull is built from a list of measured and predicted phases of these elements, in the same method. Most of those were relaxed by a learned potential and then loosely by DFT, which in a few left the potential's cell as it was.", "In our tests the cohesive energies of 22 transition metals missed by 0.4 eV per atom on average, and a compound carries its elements' errors in proportion.", "The states at the Fermi level are averaged over about 0.1 eV.", "A label such as Y1 counts that element's sites, in the structure's order.", "The formation energy is relative to hcp Y (ferromagnetic in r²SCAN, unlike the real metal; the moments lower that metal by about 40 meV per Y atom), fcc Rh and α-Ga.", "Our list of phases has no other structure of this formula, so none was compared."], "structure": {"cell": {"a": 3.449, "c": 17.249}, "sites": [["Y", "1a", 0, 0, 0], ["Y", "2g", 0, 0, 0.196], ["Y", "2g", 0, 0, 0.3913], ["Rh", "2h", 0.5, 0.5, 0.0982], ["Rh", "2h", 0.5, 0.5, 0.2954], ["Ga", "1d", 0.5, 0.5, 0.5]], "relaxed_in": "r²SCAN", "before_relaxation": {"source": "a calculated one from the Alexandria database", "space_group": "P4/mmm", "cell": {"a": 3.483, "c": 17.228}, "sites": [["Y", "1a", 0, 0, 0], ["Y", "2g", 0, 0, 0.1964], ["Y", "2g", 0, 0, 0.3912], ["Rh", "2h", 0.5, 0.5, 0.0983], ["Rh", "2h", 0.5, 0.5, 0.2965], ["Ga", "1d", 0.5, 0.5, 0.5]]}}, "values": {"formation_energy_eV_per_atom": -0.827, "energy_above_hull_meV_per_atom": 25, "cohesive_energy_eV_per_atom": 5.35, "band_gap_eV": 0.0, "states_at_fermi_level_per_eV_per_atom": 0.44, "unenhanced_sommerfeld_coefficient_mJ_per_K2_per_mol_of_atoms": 1.05, "density_g_per_cm3": 7.49, "volume_Å3_per_atom": 20.52, "magnetic_order": "none", "dimensions_of_bonding": 3, "is_polar": false, "nearest_neighbours_Å": {"Y–Rh": 2.95, "Y–Ga": 3.08}, "neighbours": {"Y1": "8 Rh at 2.97 Å and 6 Y (2 at 3.38 and 4 at 3.45 Å)", "Y2": "8 Rh (4 at 2.97 and 4 at 2.98 Å) and 6 Y (1 at 3.37, 1 at 3.38 and 4 at 3.45 Å)", "Y3": "4 Rh at 2.95 Å, 4 Ga at 3.08 Å and 5 Y (1 at 3.37 and 4 at 3.45 Å)", "Rh1": "8 Y at 2.97 Å and 6 Rh (1 at 3.39, 1 at 3.40 and 4 at 3.45 Å)", "Rh2": "8 Y (4 at 2.95 and 4 at 2.98 Å), 5 Rh (1 at 3.40 and 4 at 3.45 Å) and 1 Ga at 3.53 Å", "Ga": "8 Y at 3.08 Å, 4 Ga at 3.45 Å and 2 Rh at 3.53 Å"}, "lowest_mixture_of_other_formulas": [{"formula": "YRh", "space_group": "Pm-3m", "share_of_atoms": 0.8, "formation_energy_eV_per_atom": -0.874, "structure_is_from": "the Materials Project"}, {"formula": "YGa", "space_group": "Cmcm", "share_of_atoms": 0.2, "formation_energy_eV_per_atom": -0.764, "structure_is_from": "the Materials Project"}], "energy_above_that_mixture_meV_per_atom": 25}, "notes_on_the_results": {"notes": ["The relaxed crystal is itself among the listed phases, one from Alexandria.", "No lower state came from starting with parallel spins."]}, "run_times": {"relaxation_and_ground_state": ["The learned potential PET-MAD, first guess at the structure, which DFT may not use (10 atoms): 17 s on 4 vCPUs (AMD EPYC).", "r²SCAN single point, 5 runs (10 atoms): from 11 s (162 k-points, light settings) to 25 s (162 k-points, spin-polarised, light settings) on 4 vCPUs (AMD EPYC), summing to 99 s.", "r²SCAN relaxation (10 atoms, 256 k-points, 5 steps): 12 s on 16 vCPUs (AMD EPYC).", "r²SCAN single point with band energies (10 atoms, 256 k-points, bands at 126 k-points): 12 s on 16 vCPUs (AMD EPYC).", "Together these used 14 vCPU-minutes."]}}